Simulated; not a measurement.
{"formula": "Ti2TaMo", "space_group": "Immm", "property": "plasma frequency and Fermi velocity", "method": {"name": "r²SCAN", "program": "The DFT code and BoltzTraP2 26.3.1", "known_error": "In our tests on 28 metals, its plasma frequencies missed the measured ones by 13% in the median and were mostly too high, most of all in the magnets Fe and FeSn, at 1.7 and 2.6 times the measured."}, "notes": ["BoltzTraP2 interpolated the bands from 454 irreducible k-points. The sums over the Fermi surface are at 300 K, without spin–orbit coupling. The plasma frequency is Drude's, unscreened. All electrons are taken to have one mean free path λ, which isn't calculated. Correlations that make electrons heavier are left out."], "structure": {"cell": {"a": 3.202, "b": 4.581, "c": 9.137}, "sites": [["Ti", "4i", 0, 0, 0.271], ["Ta", "2b", 0, 0.5, 0.5], ["Mo", "2d", 0.5, 0, 0.5]], "relaxed_in": "r²SCAN", "starting_structure": "a calculated one from the Alexandria database"}, "values": {"plasma_frequency_eV": 4.74, "rms_fermi_velocity_1e5_m_per_s": 3.64, "resistivity_times_mean_free_path_1e-16_ohm_m2": 8.59, "lowest_plasma_frequency_eV": 3.65, "highest_plasma_frequency_eV": 5.68, "resistivity_times_mean_free_path_along_best_axis_1e-16_ohm_m2": 5.63, "resistivity_times_mean_free_path_along_worst_axis_1e-16_ohm_m2": 14.4}, "ground_state": {"method": "r²SCAN", "program": "dft", "energy_above_hull_meV_per_atom": 18, "magnetic_order": "none"}, "notes_on_the_results": {"notes": ["The plasma frequency is 5.68 eV along a, 4.66 along b and 3.65 along c, with a root mean square of 4.74. On their own k-mesh, these sums have 1.09 states per eV and atom at the Fermi level.", "The resistivity times λ is 5.63 × 10⁻¹⁶ Ω m² along a, 9.74 along b and 14.4 along c, with a harmonic mean of 8.59."]}, "run_times": {"this_property": ["r²SCAN single point with band energies, 3 runs (4 atoms, 648 k-points): from 9 s (bands at 454 k-points) to 16 s (bands at 320 k-points) on 4 vCPUs (AMD EPYC), summing to 38 s.", "BoltzTraP2, band interpolation and Boltzmann transport, 2 runs (4 atoms, 5 bands): 4 s (188 irreducible k-points) and 5 s (454 irreducible k-points) on 4 vCPUs (AMD EPYC).", "Together these used 3.1 vCPU-minutes."]}}